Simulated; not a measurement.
{"material": "amorphous Ta₂Zr₂O₉ on Si", "family": "amorphous insulators on silicon, germanium and other cubic channels", "design": {"channel": "Si", "host": "Zr", "guest": "Ta", "share": 0.5, "nitrogen": 0}, "what": "one periodic stack of amorphous Ta₂Zr₂O₉ and Si(001), with two interfaces", "formula": "Ta16Zr16O88Si88", "method": "A stack is periodic, with two abrupt interfaces on Si(001), and has no native oxide, interlayer, hydrogen or fixed charge. The insulator has just enough extra anions to take the electrons of the faces' cut bonds. The insulator was melted and quenched between the faces by the learned potential PET-MAD, with every mass set to 25 u, under restraints that keep the channel whole, its back bonds free of anions, the anions apart and the film unpolarised. Then r²SCAN relaxed it for up to about eight steps at one k-point, with the channel's inner planes held, and lined up the two sides by the potentials at their atoms. The insulator's edges are medians over 6 cells of the glass alone, which PET-MAD quenched and r²SCAN relaxed. They are from PBE0 with 1/ε∞ of exact exchange, in one snapshot of PET-MAD's zero-point and 300 K vibrations. The channel's edges are HSE06's at r²SCAN's lattice, with the valence edge raised as spin–orbit coupling raises r²SCAN's. The code is our DFT code, but for the channel's lattice and spin–orbit shift and the glass's ε∞, which are VASP's.", "check_against_measurements": {"summary": "This method failed its check, against internal photoemission from one group on 12 channels and photoemission from seven groups on silicon. Between channels, a change in the insulator's conduction edge over the channel's valence edge was 0.68 eV off (root mean square), where 0.5 was allowed and predicting no change gives 0.70. A change of insulator was 0.69 eV off for electrons, against 0.64, and 0.87 for holes, against 0.92. Without silica, both were about twice as far off as predicting no change. Against internal photoemission, the conduction edges of insulators other than silica lay 0.5 eV too low on silicon, on average, and 0.5 eV too high on germanium. Barriers for holes were 0.7 eV too high on average, and Al₂O₃'s and HfO₂'s on silicon 0.9 to 2.3 eV too high. Nine of the alloy channels weren't compared, SiGe among them. The channel's gap, which the barrier for electrons subtracts, is unchecked, as are the density, the permittivity and the bonds.", "properties": {}}, "caveats": ["The potential feels no long-range field, and it sets where the ions near the interface end up, and so the interface's dipole. Melting eight pairs again in r²SCAN moved their mean barriers by up to 0.7 eV, and the standard errors leave that out.", "A stack has a gap if r²SCAN gives it over 0.3 eV at its one k-point. The others are averaged in, and the mean is unsound if they are the majority.", "By our own rule, a cell is partly crystallised if its cations' strongest Bragg peak is over half a perfect crystal's. Glassy ones have 0.15 to 0.4 of it, and some lie between.", "The hybrid's gaps of these glasses can miss those of real films by about 2 eV either way. Silica's is 9.9 eV against a measured 8.9 (Afanas'ev and Stesmans, 2000)."], "against_photoemission": "This very pair wasn't compared. In the check's Ta₂O₅ on Si, the barrier for holes is 0.53 eV above one group's measured value. In the check's ZrO₂ on Si, the insulator's conduction edge over the channel's valence edge is 0.57 eV below the median of 3 series of measurements (whose values span 1.0 eV), and the barrier for holes is 0.30 eV above the median of 3 series of measurements (whose values span 0.6 eV). This design may miss by another amount.", "this_stack": {"electron_barrier_ev": 0.822, "hole_barrier_ev": 3.613, "r2scan_gap_at_one_k_point_ev": 1.06}, "mean_of_all_stacks": {"electron_barrier_ev": 0.8, "hole_barrier_ev": 3.636, "percent_with_a_gap": 100.0}, "partly_crystallised": false, "strongest_bragg_peak_of_the_cations": 0.274, "mean_atom_of_the_channel_faces": {"bonds_to_insulator_anions": 2.0, "bonds_to_insulator_cations": 0.0, "bonds_along_the_face": 0.0, "share_with_under_four_bonds": 0.0}, "largest_force_left_ev_angstrom": 0.252, "quench_ps": 13.8, "structure_from_learned_potential": {"lattice_angstrom": [[10.88, 0.0, 0.0], [0.0, 10.88, 0.0], [0.0, 0.0, 31.172]], "sites_fractional": [["Si", 0.0207, 0.025, 0.4335], ["Si", 0.2313, 0.223, 0.4343], ["Si", 0.9969, 0.4766, 0.436], ["Si", 0.2722, 0.7643, 0.4362], ["Si", 0.4772, 0.9759, 0.4408], ["Si", 0.778, 0.2809, 0.4394], ["Si", 0.5203, 0.5166, 0.436], ["Si", 0.7348, 0.7172, 0.4386], ["Si", 0.1295, 0.3687, 0.3909], ["Si", 0.3784, 0.1177, 0.3935], ["Si", 0.1258, 0.8725, 0.394], ["Si", 0.3772, 0.6226, 0.3926], ["Si", 0.6293, 0.3748, 0.3937], ["Si", 0.8727, 0.1303, 0.3937], ["Si", 0.6301, 0.8736, 0.3981], ["Si", 0.8807, 0.6194, 0.3938], ["Si", 0.9986, 0.2497, 0.3483], ["Si", 0.25, 0.9981, 0.3492], ["Si", 0.9995, 0.7496, 0.3501], ["Si", 0.2513, 0.4997, 0.3491], ["Si", 0.5013, 0.2488, 0.3507], ["Si", 0.7485, 0.9995, 0.3515], ["Si", 0.5035, 0.7528, 0.3505], ["Si", 0.7521, 0.4999, 0.3491], ["Si", 0.125, 0.125, 0.3054], ["Si", 0.375, 0.375, 0.3054], ["Si", 0.125, 0.625, 0.3054], ["Si", 0.375, 0.875, 0.3054], ["Si", 0.625, 0.125, 0.3054], ["Si", 0.875, 0.375, 0.3054], ["Si", 0.625, 0.625, 0.3054], ["Si", 0.875, 0.875, 0.3054], ["Si", 0.0, 0.0, 0.2618], ["Si", 0.25, 0.25, 0.2618], ["Si", 0.0, 0.5, 0.2618], ["Si", 0.25, 0.75, 0.2618], ["Si", 0.5, 0.0, 0.2618], ["Si", 0.75, 0.25, 0.2618], ["Si", 0.5, 0.5, 0.2618], ["Si", 0.75, 0.75, 0.2618], ["Si", 0.125, 0.375, 0.2181], ["Si", 0.375, 0.125, 0.2181], ["Si", 0.125, 0.875, 0.2181], ["Si", 0.375, 0.625, 0.2181], ["Si", 0.625, 0.375, 0.2181], ["Si", 0.875, 0.125, 0.2181], ["Si", 0.625, 0.875, 0.2181], ["Si", 0.875, 0.625, 0.2181], ["Si", 0.0, 0.25, 0.1745], ["Si", 0.25, 0.0, 0.1745], ["Si", 0.0, 0.75, 0.1745], ["Si", 0.25, 0.5, 0.1745], ["Si", 0.5, 0.25, 0.1745], ["Si", 0.75, 0.0, 0.1745], ["Si", 0.5, 0.75, 0.1745], ["Si", 0.75, 0.5, 0.1745], ["Si", 0.125, 0.125, 0.1309], ["Si", 0.375, 0.375, 0.1309], ["Si", 0.125, 0.625, 0.1309], ["Si", 0.375, 0.875, 0.1309], ["Si", 0.625, 0.125, 0.1309], ["Si", 0.875, 0.375, 0.1309], ["Si", 0.625, 0.625, 0.1309], ["Si", 0.875, 0.875, 0.1309], ["Si", 0.9999, 0.9962, 0.0877], ["Si", 0.2517, 0.2493, 0.0866], ["Si", 0.9969, 0.5028, 0.0868], ["Si", 0.2486, 0.7505, 0.086], ["Si", 0.4981, 0.0011, 0.0869], ["Si", 0.7492, 0.2487, 0.0862], ["Si", 0.4985, 0.5004, 0.087], ["Si", 0.7546, 0.7444, 0.0899], ["Si", 0.1189, 0.3732, 0.0445], ["Si", 0.3795, 0.1272, 0.0409], ["Si", 0.1235, 0.8749, 0.042], ["Si", 0.3702, 0.6229, 0.0424], ["Si", 0.6256, 0.3766, 0.0428], ["Si", 0.8678, 0.1125, 0.0442], ["Si", 0.6214, 0.8618, 0.0497], ["Si", 0.8833, 0.6378, 0.0433], ["Si", 0.0166, 0.2182, 0.0054], ["Si", 0.2311, 0.0226, 0.9999], ["Si", 0.9808, 0.7929, 0.9896], ["Si", 0.2579, 0.4812, 0.0004], ["Si", 0.4766, 0.282, 0.9976], ["Si", 0.7437, 0.9723, 0.0036], ["Si", 0.5229, 0.7243, 0.0022], ["Si", 0.7356, 0.5273, 0.004], ["O", 0.5728, 0.8661, 0.6531], ["O", 0.002, 0.6321, 0.5496], ["O", 0.0249, 0.3966, 0.8988], ["O", 0.8458, 0.2344, 0.6815], ["O", 0.7225, 0.7052, 0.5966], ["O", 0.6525, 0.2021, 0.8332], ["O", 0.0289, 0.9331, 0.7918], ["O", 0.2483, 0.135, 0.7885], ["O", 0.7101, 0.8797, 0.8983], ["O", 0.787, 0.4681, 0.9578], ["Ta", 0.0831, 0.0995, 0.7987], ["O", 0.2322, 0.7092, 0.5681], ["O", 0.1492, 0.6272, 0.7759], ["O", 0.7363, 0.245, 0.9095], ["O", 0.4646, 0.3284, 0.6887], ["Ta", 0.8616, 0.3576, 0.9212], ["O", 0.5643, 0.3527, 0.5545], ["Zr", 0.8694, 0.7939, 0.9105], ["Zr", 0.3866, 0.3523, 0.5236], ["O", 0.4848, 0.7912, 0.9578], ["O", 0.3769, 0.8659, 0.4474], ["O", 0.4881, 0.0165, 0.799], ["Ta", 0.8665, 0.8675, 0.7543], ["Zr", 0.1679, 0.5287, 0.892], ["Ta", 0.6803, 0.5613, 0.8514], ["O", 0.3636, 0.3783, 0.9914], ["O", 0.079, 0.9906, 0.5637], ["O", 0.005, 0.1399, 0.634], ["O", 0.7635, 0.5031, 0.5282], ["Zr", 0.2074, 0.8757, 0.5913], ["O", 0.028, 0.5838, 0.8489], ["Ta", 0.6311, 0.1047, 0.7867], ["O", 0.2071, 0.5278, 0.9541], ["O", 0.508, 0.0846, 0.8886], ["Zr", 0.6547, 0.305, 0.6873], ["O", 0.2543, 0.4677, 0.5427], ["O", 0.1275, 0.1289, 0.9889], ["O", 0.2235, 0.7062, 0.481], ["Zr", 0.0763, 0.7711, 0.6757], ["O", 0.5897, 0.9435, 0.567], ["O", 0.0188, 0.1442, 0.7448], ["O", 0.5813, 0.4272, 0.8717], ["Ta", 0.8217, 0.1652, 0.6234], ["O", 0.5182, 0.2649, 0.9475], ["O", 0.9566, 0.4554, 0.7718], ["Zr", 0.3429, 0.4003, 0.8111], ["O", 0.8387, 0.8678, 0.5569], ["O", 0.9424, 0.2637, 0.9626], ["O", 0.8418, 0.8706, 0.9806], ["Zr", 0.178, 0.9017, 0.9057], ["O", 0.7294, 0.2522, 0.4883], ["Ta", 0.566, 0.2562, 0.8892], ["O", 0.1782, 0.0338, 0.8585], ["O", 0.375, 0.9737, 0.6088], ["Zr", 0.8285, 0.6734, 0.5429], ["O", 0.8891, 0.3782, 0.4498], ["O", 0.6528, 0.1917, 0.6368], ["O", 0.2826, 0.9749, 0.9534], ["Ta", 0.9303, 0.9976, 0.5379], ["O", 0.7625, 0.9898, 0.7809], ["O", 0.2328, 0.8705, 0.6627], ["O", 0.2755, 0.799, 0.8007], ["O", 0.3886, 0.1819, 0.5528], ["Zr", 0.409, 0.9337, 0.6728], ["O", 0.2988, 0.9295, 0.5338], ["Zr", 0.8107, 0.5835, 0.7382], ["O", 0.7546, 0.7628, 0.7282], ["O", 0.4078, 0.8039, 0.7228], ["O", 0.7207, 0.4716, 0.7016], ["O", 0.2036, 0.7228, 0.8807], ["Ta", 0.6865, 0.8707, 0.6085], ["O", 0.6269, 0.6216, 0.9882], ["Ta", 0.7256, 0.3448, 0.5416], ["O", 0.3814, 0.8898, 0.8768], ["O", 0.4216, 0.0816, 0.7101], ["O", 0.0477, 0.8849, 0.9503], ["O", 0.29, 0.2772, 0.4773], ["O", 0.6541, 0.1972, 0.7382], ["O", 0.0454, 0.7936, 0.6182], ["O", 0.8424, 0.1324, 0.5577], ["Ta", 0.3117, 0.6916, 0.751], ["O", 0.0004, 0.8474, 0.8703], ["Ta", 0.1606, 0.6045, 0.5257], ["O", 0.0683, 0.5201, 0.4785], ["Ta", 0.3602, 0.2412, 0.7236], ["O", 0.3949, 0.2604, 0.8577], ["O", 0.9694, 0.8952, 0.7079], ["Zr", 0.0769, 0.7507, 0.82], ["O", 0.9127, 0.7291, 0.7873], ["O", 0.1252, 0.1236, 0.4492], ["O", 0.7128, 0.5568, 0.7937], ["O", 0.4033, 0.5866, 0.7873], ["Ta", 0.4331, 0.0193, 0.5472], ["Ta", 0.9867, 0.408, 0.83], ["O", 0.7985, 0.989, 0.6303], ["O", 0.9733, 0.6238, 0.7049], ["Zr", 0.3629, 0.0726, 0.8428], ["Zr", 0.5531, 0.9268, 0.921], ["O", 0.9525, 0.9819, 0.4785], ["O", 0.7962, 0.7432, 0.4849], ["O", 0.2513, 0.3878, 0.7505], ["O", 0.1688, 0.3982, 0.8355], ["O", 0.5045, 0.0271, 0.489], ["O", 0.4457, 0.2782, 0.7766], ["O", 0.6417, 0.0174, 0.9687], ["O", 0.622, 0.6215, 0.4484], ["O", 0.7952, 0.6438, 0.8844], ["O", 0.8092, 0.3288, 0.5946], ["O", 0.9582, 0.6807, 0.9546], ["Zr", 0.1052, 0.4998, 0.7272], ["Zr", 0.3803, 0.7127, 0.8488], ["O", 0.2217, 0.6354, 0.7002], ["O", 0.9936, 0.2269, 0.8266], ["O", 0.3396, 0.5331, 0.8657], ["O", 0.2097, 0.1977, 0.6929], ["O", 0.8287, 0.4171, 0.8581], ["Ta", 0.0365, 0.2119, 0.6868], ["O", 0.5596, 0.6857, 0.8556], ["O", 0.4704, 0.4577, 0.4799], ["O", 0.0485, 0.3804, 0.6828]]}, "structure_after_r2scan": {"lattice_angstrom": [[10.88, 0.0, 0.0], [0.0, 10.88, 0.0], [0.0, 0.0, 31.172]], "sites_fractional": [["Si", 0.022, 0.0298, 0.4326], ["Si", 0.2334, 0.226, 0.4329], ["Si", 0.997, 0.4787, 0.4343], ["Si", 0.272, 0.7669, 0.4341], ["Si", 0.4752, 0.9778, 0.4382], ["Si", 0.7795, 0.2824, 0.436], ["Si", 0.5208, 0.5199, 0.4341], ["Si", 0.7346, 0.7187, 0.4358], ["Si", 0.1312, 0.3716, 0.3905], ["Si", 0.3777, 0.1196, 0.3922], ["Si", 0.1243, 0.8749, 0.3939], ["Si", 0.3763, 0.6241, 0.3916], ["Si", 0.6285, 0.3764, 0.3928], ["Si", 0.8739, 0.1308, 0.3923], ["Si", 0.6304, 0.8765, 0.3974], ["Si", 0.881, 0.6208, 0.3928], ["Si", 0.0006, 0.2515, 0.3478], ["Si", 0.2494, 0.9985, 0.3486], ["Si", 0.0002, 0.7506, 0.3495], ["Si", 0.2519, 0.5006, 0.3483], ["Si", 0.5016, 0.2496, 0.3498], ["Si", 0.7493, 0.0, 0.3504], ["Si", 0.5038, 0.7538, 0.3499], ["Si", 0.7524, 0.5004, 0.3483], ["Si", 0.125, 0.125, 0.3054], ["Si", 0.375, 0.375, 0.3054], ["Si", 0.125, 0.625, 0.3054], ["Si", 0.375, 0.875, 0.3054], ["Si", 0.625, 0.125, 0.3054], ["Si", 0.875, 0.375, 0.3054], ["Si", 0.625, 0.625, 0.3054], ["Si", 0.875, 0.875, 0.3054], ["Si", 0.0, 0.0, 0.2618], ["Si", 0.25, 0.25, 0.2618], ["Si", 0.0, 0.5, 0.2618], ["Si", 0.25, 0.75, 0.2618], ["Si", 0.5, 0.0, 0.2618], ["Si", 0.75, 0.25, 0.2618], ["Si", 0.5, 0.5, 0.2618], ["Si", 0.75, 0.75, 0.2618], ["Si", 0.125, 0.375, 0.2181], ["Si", 0.375, 0.125, 0.2181], ["Si", 0.125, 0.875, 0.2181], ["Si", 0.375, 0.625, 0.2181], ["Si", 0.625, 0.375, 0.2181], ["Si", 0.875, 0.125, 0.2181], ["Si", 0.625, 0.875, 0.2181], ["Si", 0.875, 0.625, 0.2181], ["Si", 0.0, 0.25, 0.1745], ["Si", 0.25, 0.0, 0.1745], ["Si", 0.0, 0.75, 0.1745], ["Si", 0.25, 0.5, 0.1745], ["Si", 0.5, 0.25, 0.1745], ["Si", 0.75, 0.0, 0.1745], ["Si", 0.5, 0.75, 0.1745], ["Si", 0.75, 0.5, 0.1745], ["Si", 0.125, 0.125, 0.1309], ["Si", 0.375, 0.375, 0.1309], ["Si", 0.125, 0.625, 0.1309], ["Si", 0.375, 0.875, 0.1309], ["Si", 0.625, 0.125, 0.1309], ["Si", 0.875, 0.375, 0.1309], ["Si", 0.625, 0.625, 0.1309], ["Si", 0.875, 0.875, 0.1309], ["Si", 0.9982, 0.9987, 0.0879], ["Si", 0.2524, 0.2497, 0.0863], ["Si", 0.9995, 0.5003, 0.0876], ["Si", 0.2472, 0.7523, 0.0854], ["Si", 0.4977, 0.002, 0.0872], ["Si", 0.7491, 0.2497, 0.0863], ["Si", 0.4975, 0.5031, 0.0867], ["Si", 0.7518, 0.747, 0.0901], ["Si", 0.1216, 0.3763, 0.044], ["Si", 0.3808, 0.1265, 0.0401], ["Si", 0.1193, 0.8782, 0.0415], ["Si", 0.3721, 0.6283, 0.0412], ["Si", 0.6241, 0.3771, 0.0429], ["Si", 0.8694, 0.1165, 0.0437], ["Si", 0.6199, 0.8646, 0.0493], ["Si", 0.8758, 0.6279, 0.0451], ["Si", 0.0204, 0.2216, 0.0055], ["Si", 0.2291, 0.0233, 0.0002], ["Si", 0.9683, 0.7732, 0.9999], ["Si", 0.2611, 0.4849, 0.0003], ["Si", 0.476, 0.2854, 0.9981], ["Si", 0.7475, 0.9735, 0.0052], ["Si", 0.5247, 0.73, 0.0003], ["Si", 0.7296, 0.5272, 0.0036], ["O", 0.5786, 0.882, 0.6495], ["O", 0.0011, 0.6406, 0.5477], ["O", 0.034, 0.4125, 0.8988], ["O", 0.852, 0.2467, 0.6817], ["O", 0.7176, 0.7128, 0.5924], ["O", 0.6628, 0.2175, 0.834], ["O", 0.0423, 0.9446, 0.7902], ["O", 0.2592, 0.1465, 0.7862], ["O", 0.7173, 0.8992, 0.8943], ["O", 0.7963, 0.4789, 0.9582], ["Ta", 0.0953, 0.1115, 0.7984], ["O", 0.2302, 0.7193, 0.5656], ["O", 0.1652, 0.6344, 0.7754], ["O", 0.7459, 0.2558, 0.91], ["O", 0.4726, 0.3389, 0.6896], ["Ta", 0.8719, 0.3677, 0.922], ["O", 0.5729, 0.3502, 0.5506], ["Zr", 0.8785, 0.8287, 0.9129], ["Zr", 0.3889, 0.3585, 0.5219], ["O", 0.4918, 0.7987, 0.9555], ["O", 0.3775, 0.8664, 0.4465], ["O", 0.5003, 0.0328, 0.7982], ["Ta", 0.8798, 0.8832, 0.7541], ["Zr", 0.179, 0.5462, 0.892], ["Ta", 0.6956, 0.5789, 0.8557], ["O", 0.362, 0.3787, 0.9895], ["O", 0.0679, 0.9979, 0.5638], ["O", 0.0087, 0.1549, 0.6328], ["O", 0.7731, 0.4989, 0.5252], ["Zr", 0.2038, 0.8843, 0.5889], ["O", 0.0401, 0.5943, 0.847], ["Ta", 0.645, 0.1186, 0.7878], ["O", 0.2139, 0.5366, 0.954], ["O", 0.5156, 0.0996, 0.8894], ["Zr", 0.6636, 0.3199, 0.6888], ["O", 0.2559, 0.4746, 0.5411], ["O", 0.1327, 0.1349, 0.989], ["O", 0.2216, 0.7097, 0.479], ["Zr", 0.081, 0.7789, 0.6746], ["O", 0.5854, 0.9481, 0.5629], ["O", 0.0274, 0.1552, 0.7443], ["O", 0.5946, 0.4425, 0.8748], ["Ta", 0.8259, 0.1817, 0.6227], ["O", 0.5259, 0.274, 0.9484], ["O", 0.9685, 0.4678, 0.7725], ["Zr", 0.3523, 0.4132, 0.8112], ["O", 0.8329, 0.8741, 0.5522], ["O", 0.9516, 0.2714, 0.9621], ["O", 0.8436, 0.864, 0.9843], ["Zr", 0.1539, 0.9222, 0.906], ["O", 0.7291, 0.2515, 0.4844], ["Ta", 0.5761, 0.2712, 0.8904], ["O", 0.1884, 0.0444, 0.8558], ["O", 0.3745, 0.9762, 0.6056], ["Zr", 0.8261, 0.6736, 0.5398], ["O", 0.8909, 0.3782, 0.4474], ["O", 0.6585, 0.2063, 0.6384], ["O", 0.2714, 0.9677, 0.9537], ["Ta", 0.9221, 0.0093, 0.5365], ["O", 0.7774, 0.0048, 0.7818], ["O", 0.2351, 0.8777, 0.6599], ["O", 0.2905, 0.81, 0.7979], ["O", 0.3896, 0.189, 0.5523], ["Zr", 0.4129, 0.9419, 0.67], ["O", 0.2875, 0.9443, 0.5311], ["Zr", 0.821, 0.6005, 0.7409], ["O", 0.7652, 0.7777, 0.7291], ["O", 0.4158, 0.8105, 0.7187], ["O", 0.7304, 0.4846, 0.7054], ["O", 0.2137, 0.74, 0.8788], ["Ta", 0.6876, 0.8804, 0.6034], ["O", 0.6271, 0.625, 0.9864], ["Ta", 0.7344, 0.3393, 0.5389], ["O", 0.4048, 0.9054, 0.8727], ["O", 0.4256, 0.0901, 0.7075], ["O", 0.0063, 0.9701, 0.932], ["O", 0.2941, 0.2806, 0.4759], ["O", 0.6635, 0.2091, 0.7387], ["O", 0.0442, 0.7989, 0.6174], ["O", 0.8356, 0.1516, 0.5543], ["Ta", 0.3252, 0.6986, 0.7497], ["O", 0.002, 0.8426, 0.8661], ["Ta", 0.1595, 0.6094, 0.5237], ["O", 0.0665, 0.5226, 0.4775], ["Ta", 0.3677, 0.2497, 0.7238], ["O", 0.4077, 0.2752, 0.8572], ["O", 0.9775, 0.9084, 0.7061], ["Zr", 0.0919, 0.7609, 0.8183], ["O", 0.931, 0.7407, 0.7839], ["O", 0.1263, 0.1282, 0.4483], ["O", 0.7317, 0.5789, 0.798], ["O", 0.4196, 0.5937, 0.7841], ["Ta", 0.4276, 0.0268, 0.544], ["Ta", 0.9975, 0.4204, 0.831], ["O", 0.8007, 0.0039, 0.6227], ["O", 0.981, 0.6323, 0.7044], ["Zr", 0.3756, 0.0836, 0.8428], ["Zr", 0.5614, 0.9371, 0.9196], ["O", 0.9517, 0.9915, 0.478], ["O", 0.7976, 0.744, 0.4822], ["O", 0.2593, 0.3974, 0.7499], ["O", 0.1803, 0.4086, 0.8361], ["O", 0.4984, 0.0345, 0.4862], ["O", 0.4535, 0.2891, 0.7762], ["O", 0.6536, 0.021, 0.9681], ["O", 0.6212, 0.6253, 0.4467], ["O", 0.8049, 0.6623, 0.89], ["O", 0.8148, 0.3402, 0.5945], ["O", 0.005, 0.7265, 0.952], ["Zr", 0.1131, 0.5094, 0.7269], ["Zr", 0.3916, 0.7308, 0.8487], ["O", 0.229, 0.6431, 0.6996], ["O", 0.0062, 0.2391, 0.8261], ["O", 0.3485, 0.549, 0.864], ["O", 0.2164, 0.2096, 0.6918], ["O", 0.8391, 0.4293, 0.8588], ["Ta", 0.0432, 0.223, 0.6863], ["O", 0.5692, 0.6973, 0.857], ["O", 0.4696, 0.4651, 0.4787], ["O", 0.0559, 0.3914, 0.6823]]}, "definitions": "The barrier for holes is the channel's valence edge less the insulator's, and that for electrons is the insulator's conduction edge less the channel's. By our own rule, the glass's valence edge passes over one filled level for every 20 anions, which in oxides usually puts it 0.2 to 0.7 eV under the highest, and with nitrogen can put it further. Its conduction edge passes over up to as many empty levels that are spread over fewer than ten atoms.", "run_times": ["r²SCAN and HSE06 on the channel's crystal in our DFT code (8 atoms): 26 s on 16 vCPUs (Intel Xeon).", "melt, quench and vibrations of the glass with PET-MAD, 6 runs (104 atoms): 978 to 2,252 s each on 4 vCPUs (AMD EPYC, Intel Xeon).", "r²SCAN relaxation of the glass in our DFT code, 6 runs (104 atoms): 138 to 628 s each on 16 vCPUs (AMD EPYC, Intel Xeon).", "levels of the glass in our DFT code, once with HSE06 and twice with dielectric-dependent PBE0, 6 runs (104 atoms): 210 to 450 s each on 16 vCPUs (AMD EPYC).", "melt and quench of the insulator on the channel with PET-MAD, 10 runs (208 atoms): 458 to 1,160 s each on 16 vCPUs (AMD EPYC, Intel Xeon).", "r²SCAN relaxation of the stack in our DFT code, 10 runs (208 atoms): 94 to 381 s each on 16 vCPUs (AMD EPYC, Intel Xeon)."]}